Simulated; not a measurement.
{"material": "amorphous Si₅₂Al₂₀Na₁₆B₁₂ oxide", "nominal_atomic_percent": {"Al": 7.69, "B": 4.62, "Na": 6.15, "O": 61.54, "Si": 20.0}, "how_its_cells_were_made": "The learned potential PET-MAD-S 1.6 cooled 6 melts of about 100 atoms (starting temperature 4000 to 4500 K) at 110 to 120 K/ps, with its pressure corrected to DFT's, to 45% of their starting temperature, and then to 300 K in a few ps. VASP, in r²SCAN+rVV10 without spin, then relaxed each glass's atoms and volume at 0 K. Springs kept the hot anions from pairing. So fast a quench leaves more disorder than a real glass has, and the composition may really crystallise or unmix.", "cell": "Number 4 of 6. One cell's values scatter about the glass's.", "atoms_in_the_cell": {"Al": 8, "B": 4, "Na": 6, "O": 61, "Si": 20}, "structure": {"method": "A learned potential's quench, last relaxed in r²SCAN+rVV10 by our DFT code.", "cubic_cell_side_angstrom": 11.17, "positions_angstrom": {"Al": [[7.71, 8.94, 3.65], [6.87, 7.49, 9.32], [10.09, 0.04, 7.43], [5.6, 4.99, 8.51], [9.92, 1.76, 4.19], [3.88, 1.64, 3.8], [9.09, 6.89, 0.58], [3.25, 8.8, 5.48]], "B": [[2.67, 5.92, 0.57], [4.48, 4.47, 11.13], [4.45, 3.59, 6.78], [8.29, 2.7, 2.47]], "Na": [[6.57, 2.48, 5.3], [8.82, 7.54, 6.18], [7.29, 4.42, 10.99], [10.18, 10.19, 1.26], [2.93, 2.83, 9.57], [4.35, 8.52, 8.0]], "O": [[2.56, 2.24, 4.76], [6.98, 5.81, 9.13], [0.12, 5.68, 3.25], [10.08, 0.3, 3.2], [0.68, 1.73, 1.44], [1.95, 5.57, 7.23], [3.36, 7.08, 5.53], [9.3, 1.36, 8.22], [7.58, 7.27, 4.08], [4.74, 9.5, 6.02], [5.22, 4.54, 1.1], [11.01, 4.73, 8.49], [2.34, 0.64, 11.04], [9.5, 2.84, 1.79], [9.0, 9.88, 7.57], [3.53, 6.98, 0.6], [6.31, 9.89, 3.85], [3.62, 2.59, 7.25], [10.47, 7.54, 1.4], [4.83, 0.59, 10.28], [6.91, 10.49, 0.16], [3.0, 9.6, 3.95], [3.92, 4.49, 5.88], [0.46, 9.69, 4.35], [7.32, 1.59, 10.08], [3.11, 4.73, 0.03], [1.32, 10.39, 1.92], [2.08, 0.63, 6.74], [2.18, 9.16, 6.82], [4.99, 0.77, 4.86], [4.42, 6.13, 7.84], [11.13, 3.64, 10.95], [8.27, 2.25, 3.75], [1.07, 3.09, 6.87], [4.93, 2.92, 3.29], [3.17, 1.05, 2.33], [6.61, 10.61, 8.76], [9.85, 1.34, 10.85], [7.03, 8.31, 7.77], [5.71, 3.72, 7.27], [8.2, 9.09, 1.95], [8.11, 6.01, 1.72], [7.16, 3.09, 1.79], [9.66, 5.86, 10.49], [7.88, 8.0, 10.83], [0.36, 10.64, 8.19], [8.93, 5.08, 4.14], [8.93, 3.52, 9.66], [10.88, 5.24, 5.89], [6.43, 5.01, 3.43], [1.4, 5.96, 1.0], [1.48, 7.89, 2.76], [5.28, 7.96, 9.94], [3.65, 9.54, 0.07], [2.98, 10.49, 8.86], [5.72, 8.35, 1.26], [10.82, 3.2, 4.28], [4.99, 4.1, 9.94], [9.08, 9.37, 4.65], [6.94, 10.73, 6.23], [10.18, 0.49, 5.64]], "Si": [[1.92, 0.68, 1.46], [1.85, 10.49, 7.64], [10.51, 4.77, 4.35], [7.78, 5.9, 3.3], [0.65, 4.65, 7.09], [8.86, 1.89, 9.64], [4.52, 8.17, 0.18], [3.46, 10.86, 10.35], [6.41, 0.25, 10.11], [7.13, 9.02, 0.78], [5.85, 3.86, 2.45], [1.61, 9.42, 3.22], [10.6, 2.4, 0.69], [2.3, 2.16, 6.31], [3.42, 5.89, 6.57], [10.23, 10.45, 4.46], [7.4, 9.89, 7.54], [0.53, 6.77, 2.12], [5.67, 10.52, 5.19], [10.22, 4.51, 9.88]]}}, "density": {"method": "The volume that VASP's r²SCAN+rVV10 gave after the learned potential's quench.", "known_error": "It was 4% from the measured density (root mean square) in 45 oxide glasses and dense films.", "g_per_cm3": 2.3}, "thermal_conductivity": {"method": "Calculated by the harmonic theory of Allen and Feldman, in r²SCAN+rVV10 without spin, by our plane-wave PAW DFT code. That relaxed the cell's atoms again at its volume, to 0.003 eV/Å, and found its force constants by perturbation theory, at 500 eV and Γ. They were interpolated to 4×4×4 wavevectors, with the long-ranged forces of the Born charges. A mode's diffusivity sums its couplings to the others by the heat flux, and we gave that sum's delta function a Gaussian's standard deviation of 1.4 meV, which is four spacings of the lower half of the modes. The modes have Bose–Einstein statistics, and the structure is frozen at every temperature. Anharmonicity, the long free paths of sound waves, any electrons' heat and a film's interfaces are left out.", "known_error": "It usually reads low, and it failed its check on films. For about 55 bulk oxide glasses at room temperature, it gave a median 0.8 of the measured value, and 0.65 to 1.1 for eight in ten. About a quarter of those were measured as diffusivities, which we multiplied by our own heat capacities. For 19 oxide and nitride films the median was 0.8 too, but that range was 0.5 to 1.6, and it predicted the changes between one laboratory's films no better than assuming none. In–Zn and In–Ga–Zn oxides read 0.45 to 0.75, and no oxide of Hf or Zr could be checked. Other temperatures are nearly unchecked, and the cold values can be much lower still, as Si₃N₄'s was at 100 K.", "cautions": ["Some of these results are doubtful; see the notes after them."], "at_300_k_w_per_m_k": 0.897, "along_x_y_and_z_at_300_k_w_per_m_k": [0.923, 0.876, 0.891], "by_temperature_w_per_m_k": {"100 K": 0.469, "150 K": 0.639, "200 K": 0.754, "250 K": 0.836, "300 K": 0.897, "400 K": 0.979, "500 K": 1.03, "600 K": 1.06}, "notes_on_the_results": {"cautions": ["In this cell, some interpolated modes away from Γ are imaginary, and are left out."]}}, "dielectric_response": {"method": "Perturbation theory in r²SCAN+rVV10 by our DFT code, on a shifted 2×2×2 mesh, with the ions' part from the harmonic modes at Γ. One soft mode can dominate that part in a cell.", "known_error": "These weren't themselves checked against measurements. In 356 oxide cells both constants were a median 2% above those of a method in VASP, whose static constant erred by about 25% against measured oxides. That one was 1.6 to 1.8 times too high for five of nine films with much La or Zr, and only 0.4 to 0.6 of the four highest measured constants, those of Nb₂O₅, SrTa₂O₆, LaLuO₃ and a bismuth borate.", "electronic_dielectric_constant": 2.21, "static_dielectric_constant": 6.81, "mean_born_charges_e": {"Al": 2.61, "B": 2.1, "Na": 1.1, "O": -1.62, "Si": 3.14}}, "run_times": ["r²SCAN+rVV10 relaxation, perturbation theory with a field and Allen–Feldman sums in our DFT code (99 atoms): 440 s on 16 vCPUs (AMD EPYC)."]}